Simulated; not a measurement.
{"material": "amorphous Al₀.₇Mg₀.₃O₁.₃₅ on 4H-SiC", "family": "amorphous insulators on GaN and silicon carbide", "design": {"channel": "4H-SiC", "host": "Al", "guest": "Mg", "share": 0.3, "nitrogen": 0}, "what": "one cell of amorphous Al₀.₇Mg₀.₃O₁.₃₅", "formula": "Al38Mg16O73", "method": "Quenched from the melt with the learned potential PET-MAD, which also gave the vibrations, and relaxed with its cell in r²SCAN (our DFT code). The gap with vibrations is from one snapshot, so its difference from the gap at rest is noisy. A gap is at Γ. It passes over one filled level for every 20 anions, and up to as many empty ones that are spread over fewer than ten atoms. Our DFT code is version 0.2.0, and VASP is version 6.6.1, in our patched build r10. PET-MAD gives forces in two ways, as the gradient of its energy and by a quicker direct prediction, which needn't agree with it. This cell was quenched with the gradient, and the glasses in the method's own check against measurements with the direct forces. The optical permittivity is from r²SCAN in VASP.", "check_against_measurements": {"summary": "Barriers for holes were compared with 18 photoemission values from three groups, mostly of simple oxides on GaN. A change of insulator within one group's values was 0.63 eV off, against 1.03 eV for predicting no change, but among the metal oxides alone it was hardly better than predicting no change. Barriers for electrons failed the same check (1.6 eV off, no better than no change), and oxynitrides, the interface's own dipole and the other properties are unchecked.", "properties": {"barrier for holes": {"bar": "missed, with an error in a change of 0.63 eV, where 0.5 was allowed and predicting no change gives 1.03", "least_change_taken_as_resolved": "0.65 eV"}}, "failed": {"barrier for electrons": "an error in a change of 1.63 eV, against a bar of 0.50 and 1.60 for predicting no change"}}, "known_limit": "Against 12 measured cases on GaN and SiC, ten of this method's conduction edges were within about 0.8 eV, as often high as low. MgO's was about 3 eV too low, and that of an oxide of Al and Ti 1.5 eV too high. So a change in the barrier for electrons between insulators was no better than predicting none.", "caveats": ["By our own rule, a cell is partly crystallised if its cations' strongest Bragg peak is over half a perfect crystal's. Glassy ones have 0.15 to 0.4 of it, and some lie between.", "The hybrid's gaps of these glasses can miss those of real films by about 2 eV either way. Silica's is 9.9 eV against a measured 8.9 (Afanas'ev and Stesmans, 2000), and MgO's barriers on GaN are 2.3 eV for holes and 0.1 for electrons, against a measured 1.2 and 2.8 (Supardan and colleagues, 2019)."], "quench_ps": 13.8, "partly_crystallised": false, "density_g_cm3": 2.802, "optical_permittivity_zz": 2.64, "gap_ev": {"r2scan": 3.939, "hse06": 5.0, "dielectric_dependent_pbe0": 7.018, "dielectric_dependent_pbe0_with_vibrations": 6.96}, "cations": {"Al": {"anions_around": 4.158, "median_bond_angstrom": 1.779}, "Mg": {"anions_around": 4.75, "median_bond_angstrom": 2.043}}, "largest_force_left_ev_angstrom": 0.012, "structure_from_learned_potential": {"lattice_angstrom": [[11.504, 0.0, 0.0], [0.0, 11.504, 0.0], [0.0, 0.0, 11.504]], "sites_fractional": [["O", 0.8697, 0.2935, 0.9236], ["O", 0.0051, 0.9204, 0.0114], ["Al", 0.7579, 0.9526, 0.2804], ["O", 0.4142, 0.5364, 0.2148], ["O", 0.0819, 0.7837, 0.1721], ["Al", 0.0582, 0.2227, 0.4375], ["O", 0.2671, 0.6595, 0.3532], ["O", 0.069, 0.3455, 0.5212], ["O", 0.4014, 0.5518, 0.5808], ["Al", 0.5968, 0.7612, 0.3483], ["O", 0.2574, 0.8669, 0.3135], ["Al", 0.94, 0.2737, 0.0634], ["O", 0.7455, 0.6818, 0.6298], ["Al", 0.2225, 0.5152, 0.3941], ["O", 0.5736, 0.9406, 0.8489], ["Al", 0.9226, 0.3751, 0.7928], ["O", 0.8829, 0.6856, 0.2727], ["Al", 0.2299, 0.8765, 0.717], ["Al", 0.615, 0.4635, 0.0403], ["O", 0.4786, 0.762, 0.2307], ["Al", 0.5247, 0.7938, 0.8616], ["Al", 0.2456, 0.0927, 0.5528], ["Al", 0.1496, 0.7589, 0.3065], ["Al", 0.3577, 0.6517, 0.6832], ["O", 0.1345, 0.4801, 0.2725], ["O", 0.0009, 0.2592, 0.3045], ["Al", 0.4871, 0.218, 0.0823], ["Mg", 0.3769, 0.5003, 0.9095], ["O", 0.8895, 0.1328, 0.1099], ["Mg", 0.9772, 0.4944, 0.5384], ["Al", 0.5335, 0.0758, 0.2619], ["O", 0.5812, 0.3135, 0.0105], ["O", 0.6287, 0.616, 0.3593], ["O", 0.8659, 0.4124, 0.6476], ["O", 0.5447, 0.2218, 0.2248], ["O", 0.8707, 0.9081, 0.1833], ["O", 0.8671, 0.6924, 0.0293], ["O", 0.5316, 0.0213, 0.6266], ["Al", 0.8628, 0.026, 0.5254], ["Al", 0.6355, 0.6427, 0.7235], ["O", 0.3392, 0.2301, 0.0558], ["Mg", 0.8814, 0.5168, 0.9967], ["Mg", 0.2454, 0.5199, 0.142], ["O", 0.8969, 0.4729, 0.385], ["Al", 0.8712, 0.76, 0.6606], ["Al", 0.6335, 0.0152, 0.9705], ["O", 0.206, 0.2083, 0.8684], ["O", 0.5744, 0.084, 0.4098], ["O", 0.7224, 0.8369, 0.3693], ["O", 0.4007, 0.1327, 0.8006], ["O", 0.7582, 0.915, 0.9834], ["O", 0.3434, 0.0127, 0.4716], ["O", 0.7292, 0.4564, 0.942], ["Al", 0.0082, 0.892, 0.8578], ["Mg", 0.8868, 0.7798, 0.4155], ["O", 0.4253, 0.3686, 0.8193], ["O", 0.8468, 0.0364, 0.3704], ["O", 0.4973, 0.3055, 0.6032], ["O", 0.7218, 0.1303, 0.9329], ["Mg", 0.2778, 0.774, 0.9379], ["O", 0.6662, 0.2754, 0.7693], ["Mg", 0.7839, 0.5524, 0.283], ["O", 0.2612, 0.9361, 0.0293], ["Al", 0.3724, 0.7747, 0.3463], ["Al", 0.4343, 0.6609, 0.1046], ["Mg", 0.6177, 0.2599, 0.3819], ["O", 0.9733, 0.0292, 0.8166], ["Mg", 0.0899, 0.1359, 0.7575], ["Mg", 0.3222, 0.0886, 0.9507], ["O", 0.8902, 0.8008, 0.8102], ["Al", 0.9262, 0.7632, 0.1542], ["O", 0.1737, 0.1245, 0.4191], ["O", 0.9616, 0.1462, 0.5245], ["O", 0.4593, 0.788, 0.9994], ["O", 0.2442, 0.7537, 0.6206], ["O", 0.2557, 0.2255, 0.6247], ["O", 0.1466, 0.5483, 0.523], ["O", 0.989, 0.4902, 0.8637], ["Mg", 0.7216, 0.4523, 0.5625], ["O", 0.4981, 0.066, 0.0307], ["Al", 0.4392, 0.4197, 0.5169], ["Al", 0.3156, 0.267, 0.7677], ["Al", 0.2029, 0.3742, 0.5843], ["Al", 0.4902, 0.9814, 0.4885], ["O", 0.3909, 0.0278, 0.243], ["O", 0.4863, 0.8296, 0.4383], ["O", 0.0859, 0.2581, 0.0708], ["Al", 0.1154, 0.6951, 0.5531], ["Al", 0.1303, 0.9233, 0.1075], ["O", 0.8828, 0.879, 0.5619], ["Al", 0.8728, 0.9946, 0.0525], ["O", 0.6648, 0.7155, 0.8623], ["O", 0.7315, 0.2853, 0.5109], ["Al", 0.7896, 0.7741, 0.9247], ["O", 0.2974, 0.3947, 0.457], ["O", 0.2331, 0.443, 0.9877], ["O", 0.1264, 0.023, 0.2218], ["Al", 0.7084, 0.2901, 0.9188], ["Mg", 0.9736, 0.0982, 0.2551], ["O", 0.9166, 0.4143, 0.1373], ["Al", 0.8622, 0.2494, 0.5971], ["O", 0.5404, 0.4103, 0.4029], ["O", 0.9825, 0.6641, 0.6194], ["Mg", 0.6259, 0.1734, 0.6184], ["O", 0.6573, 0.4806, 0.1855], ["O", 0.6387, 0.9883, 0.1941], ["Mg", 0.4192, 0.9195, 0.1096], ["O", 0.6164, 0.497, 0.6914], ["Al", 0.2098, 0.2917, 0.0015], ["Mg", 0.1544, 0.513, 0.8436], ["Mg", 0.8372, 0.1225, 0.8013], ["O", 0.2831, 0.6716, 0.0786], ["Al", 0.465, 0.0048, 0.7597], ["O", 0.9553, 0.2396, 0.7286], ["O", 0.4952, 0.7106, 0.732], ["Al", 0.2545, 0.0241, 0.3207], ["Al", 0.5444, 0.5071, 0.2866], ["O", 0.1409, 0.8282, 0.8305], ["O", 0.2163, 0.4042, 0.7307], ["O", 0.2928, 0.6248, 0.8219], ["Al", 0.9907, 0.4104, 0.2759], ["O", 0.3648, 0.8897, 0.7886], ["O", 0.7832, 0.1037, 0.6358], ["O", 0.5026, 0.5592, 0.0055], ["O", 0.0632, 0.7668, 0.4278], ["O", 0.1803, 0.0087, 0.6616], ["Al", 0.5494, 0.3677, 0.7345]]}, "structure_after_r2scan": {"lattice_angstrom": [[11.465, 0.003, -0.283], [0.003, 11.411, -0.149], [-0.283, -0.149, 11.704]], "sites_fractional": [["O", 0.8738, 0.2958, 0.9212], ["O", 0.0053, 0.9213, 0.0098], ["Al", 0.7596, 0.9458, 0.2813], ["O", 0.4128, 0.5377, 0.2114], ["O", 0.0802, 0.7835, 0.1724], ["Al", 0.053, 0.2228, 0.4393], ["O", 0.2685, 0.6596, 0.3544], ["O", 0.0681, 0.3459, 0.5248], ["O", 0.3947, 0.5473, 0.5852], ["Al", 0.6005, 0.7677, 0.3451], ["O", 0.26, 0.867, 0.3078], ["Al", 0.9468, 0.2716, 0.0597], ["O", 0.7374, 0.6774, 0.6322], ["Al", 0.2206, 0.516, 0.3956], ["O", 0.5737, 0.9359, 0.8411], ["Al", 0.9249, 0.3776, 0.7951], ["O", 0.8848, 0.686, 0.271], ["Al", 0.2242, 0.8778, 0.7213], ["Al", 0.6174, 0.4579, 0.0473], ["O", 0.4777, 0.7628, 0.2278], ["Al", 0.5198, 0.7928, 0.8642], ["Al", 0.2409, 0.0887, 0.5526], ["Al", 0.1497, 0.7611, 0.3073], ["Al", 0.3502, 0.6475, 0.6868], ["O", 0.1353, 0.4797, 0.2699], ["O", 0.0001, 0.2589, 0.305], ["Al", 0.4975, 0.2108, 0.0832], ["Mg", 0.38, 0.4972, 0.9107], ["O", 0.8919, 0.1346, 0.1076], ["Mg", 0.977, 0.494, 0.5346], ["Al", 0.5312, 0.0783, 0.277], ["O", 0.5876, 0.306, 0.0124], ["O", 0.6289, 0.6203, 0.3565], ["O", 0.8731, 0.4201, 0.6509], ["O", 0.556, 0.2174, 0.2266], ["O", 0.8683, 0.9098, 0.1809], ["O", 0.8677, 0.6931, 0.028], ["O", 0.5282, 0.0208, 0.629], ["Al", 0.8609, 0.0284, 0.5226], ["Al", 0.6281, 0.647, 0.7243], ["O", 0.3482, 0.2226, 0.052], ["Mg", 0.8842, 0.5154, 0.9989], ["Mg", 0.2451, 0.5194, 0.1411], ["O", 0.9022, 0.4743, 0.379], ["Al", 0.8633, 0.7623, 0.6572], ["Al", 0.6368, 0.0165, 0.9558], ["O", 0.2075, 0.2046, 0.8645], ["O", 0.5688, 0.0964, 0.4249], ["O", 0.7335, 0.8321, 0.3713], ["O", 0.4048, 0.1334, 0.804], ["O", 0.7572, 0.9147, 0.9824], ["O", 0.3392, 0.0121, 0.4713], ["O", 0.7279, 0.455, 0.9514], ["Al", 0.0053, 0.8928, 0.8582], ["Mg", 0.894, 0.774, 0.4206], ["O", 0.4283, 0.3684, 0.8157], ["O", 0.8478, 0.0376, 0.3689], ["O", 0.4991, 0.3068, 0.5992], ["O", 0.7256, 0.13, 0.9239], ["Mg", 0.2775, 0.7739, 0.9397], ["O", 0.6702, 0.2779, 0.7681], ["Mg", 0.7825, 0.5547, 0.2864], ["O", 0.264, 0.9333, 0.0335], ["Al", 0.3749, 0.7731, 0.3399], ["Al", 0.4332, 0.6594, 0.1033], ["Mg", 0.6238, 0.2723, 0.3806], ["O", 0.9706, 0.0284, 0.812], ["Mg", 0.0856, 0.1329, 0.7542], ["Mg", 0.3273, 0.0785, 0.946], ["O", 0.8862, 0.7979, 0.8085], ["Al", 0.9246, 0.7622, 0.1562], ["O", 0.1649, 0.12, 0.4206], ["O", 0.96, 0.1496, 0.5267], ["O", 0.4595, 0.7865, 0.9988], ["O", 0.2382, 0.7524, 0.6279], ["O", 0.2605, 0.2237, 0.6241], ["O", 0.143, 0.5536, 0.5169], ["O", 0.991, 0.4943, 0.8695], ["Mg", 0.7227, 0.4651, 0.5797], ["O", 0.5107, 0.0588, 0.0305], ["Al", 0.4365, 0.4185, 0.5147], ["Al", 0.3154, 0.2642, 0.7702], ["Al", 0.2062, 0.3717, 0.586], ["Al", 0.487, 0.984, 0.4903], ["O", 0.388, 0.0351, 0.2471], ["O", 0.4909, 0.8343, 0.4327], ["O", 0.0934, 0.2555, 0.0653], ["Al", 0.1112, 0.6998, 0.5485], ["Al", 0.1345, 0.9205, 0.1077], ["O", 0.8784, 0.8822, 0.5645], ["Al", 0.875, 0.9937, 0.0525], ["O", 0.6611, 0.7144, 0.8631], ["O", 0.7329, 0.2988, 0.5125], ["Al", 0.7904, 0.7726, 0.922], ["O", 0.2912, 0.3912, 0.4575], ["O", 0.2399, 0.4376, 0.9863], ["O", 0.1258, 0.0234, 0.2193], ["Al", 0.711, 0.2909, 0.9183], ["Mg", 0.9738, 0.0956, 0.2546], ["O", 0.9219, 0.4113, 0.1337], ["Al", 0.8623, 0.2544, 0.5973], ["O", 0.5317, 0.415, 0.4021], ["O", 0.9716, 0.6713, 0.5984], ["Mg", 0.6211, 0.174, 0.605], ["O", 0.6555, 0.4706, 0.1939], ["O", 0.6217, 0.9708, 0.22], ["Mg", 0.4328, 0.9203, 0.1165], ["O", 0.6138, 0.4986, 0.6989], ["Al", 0.2166, 0.2855, 0.9996], ["Mg", 0.1561, 0.5113, 0.8474], ["Mg", 0.8347, 0.126, 0.7945], ["O", 0.2813, 0.6695, 0.0732], ["Al", 0.463, 0.0044, 0.7566], ["O", 0.9531, 0.2411, 0.73], ["O", 0.4876, 0.7139, 0.7317], ["Al", 0.2532, 0.0258, 0.3207], ["Al", 0.5424, 0.5077, 0.2871], ["O", 0.1379, 0.8305, 0.83], ["O", 0.2133, 0.4035, 0.7316], ["O", 0.2939, 0.6236, 0.824], ["Al", 0.9921, 0.4101, 0.2735], ["O", 0.3596, 0.8963, 0.7955], ["O", 0.7806, 0.1087, 0.6269], ["O", 0.5058, 0.5565, 0.012], ["O", 0.0686, 0.778, 0.4261], ["O", 0.1767, 0.0076, 0.6585], ["Al", 0.5493, 0.3669, 0.7334]]}, "run_times": ["r²SCAN and HSE06 on the channel's crystal in our DFT code (8 atoms): 8 s on 16 vCPUs (Intel Xeon).", "melt and quench of the insulator on the channel with PET-MAD, 10 runs (295 atoms): 669 to 1,123 s each on 16 vCPUs (AMD EPYC, Intel Xeon).", "r²SCAN relaxation of the stack in our DFT code, 10 runs (391 atoms): 143 to 225 s each on 16 vCPUs (AMD EPYC, Intel Xeon).", "melt, quench and vibrations of the glass with PET-MAD, on its energy's gradient, 6 runs (127 atoms): 3,859 to 5,765 s each on 4 vCPUs (AMD EPYC).", "r²SCAN relaxation of the glass in our DFT code, 6 runs (127 atoms): 131 to 364 s each on 16 vCPUs (AMD EPYC, Intel Xeon).", "levels of the glass in our DFT code, once with HSE06 and twice with dielectric-dependent PBE0, 6 runs (127 atoms): 166 to 451 s each on 16 vCPUs (AMD EPYC, Intel Xeon)."]}